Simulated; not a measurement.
{"formula": "Y3Pd2Ga4", "space_group": "C2/m", "property": "plasma frequency and Fermi velocity", "method": {"name": "r²SCAN", "program": "The DFT code and BoltzTraP2 26.3.1", "known_error": "In our tests on 28 metals, its plasma frequencies missed the measured ones by 13% in the median and were mostly too high, most of all in the magnets Fe and FeSn, at 1.7 and 2.6 times the measured."}, "notes": ["BoltzTraP2 interpolated the bands from 2573 irreducible k-points. The sums over the Fermi surface are at 300 K, without spin–orbit coupling. The plasma frequency is Drude's, unscreened. All electrons are taken to have one mean free path λ, which isn't calculated. Correlations that make electrons heavier are left out."], "values": {"plasma_frequency_eV": 2.88, "rms_fermi_velocity_1e5_m_per_s": 4.76, "resistivity_times_mean_free_path_1e-16_ohm_m2": 30.8, "lowest_plasma_frequency_eV": 2.03, "highest_plasma_frequency_eV": 3.73, "resistivity_times_mean_free_path_along_best_axis_1e-16_ohm_m2": 20.2, "resistivity_times_mean_free_path_along_worst_axis_1e-16_ohm_m2": 52.9}, "structure": {"cell": {"a": 10.618, "b": 4.373, "c": 8.46, "beta": 113.22}, "sites": [["Y", "2a", 0, 0, 0], ["Y", "4i", 0.3213, 0, 0.3553], ["Pd", "4i", 0.4011, 0, 0.7331], ["Ga", "4i", 0.0209, 0, 0.3594], ["Ga", "4i", 0.2562, 0, 0.9165]], "relaxed_in": "r²SCAN", "starting_structure": "a calculated one from the Alexandria database"}, "ground_state": {"method": "r²SCAN", "program": "dft", "energy_above_hull_meV_per_atom": 1, "magnetic_order": "none"}, "notes_on_the_results": {"notes": ["The plasma frequency is 3.73 eV along b, 2.61 at 13° from a and 2.03 at 13° from the normal to the ab plane, with a root mean square of 2.88. On their own k-mesh, these sums have 0.28 states per eV and atom at the Fermi level.", "The resistivity times λ is 20.2 × 10⁻¹⁶ Ω m² along b, 34.5 at 8° from a and 52.9 at 8° from the normal to the ab plane, with a harmonic mean of 30.8."]}, "run_times": {"this_property": ["r²SCAN single point with band energies, 8 runs (9 atoms, 240 k-points): from 9 s (bands at 134 k-points) to 28 s (bands at 1,286 k-points) on 16 vCPUs (AMD EPYC), summing to 2.7 min.", "BoltzTraP2, band interpolation and Boltzmann transport, 4 runs (9 atoms, 5 bands): from 4 s (134 irreducible k-points) to 36 s (2,573 irreducible k-points) on 4 vCPUs (AMD EPYC), summing to 50 s.", "Together these used 46 vCPU-minutes."]}}